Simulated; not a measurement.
{"formula": "Rh", "space_group": "Fm-3m", "property": "the elastic constants, and the bulk, shear and Young's moduli", "method": {"name": "small strains, starting from the crystal as relaxed in PBE+D3", "program": "our DFT code", "run_in": "PBE+D3", "as_run": ["Our DFT code strained the relaxed crystal, in PBE+D3."], "in_general": "The cell is strained slightly along each independent direction, its atoms are relaxed, and the elastic constants are read from the stresses, in the ground state's own method and magnetic order. The moduli are Hill's means for a dense polycrystal at 0 K. They say how a perfect crystal gives at first, and nothing of when it yields or breaks. Our DFT code, VASP or ABINIT gives the forces and stresses, and our own scripts fit the constants to them. Outside our DFT code they also relax the atoms, and they correct VASP's stress for its cutoff."}, "notes": ["Our DFT code strained the relaxed crystal, in PBE+D3."], "structure": {"cell": {"a": 3.793}, "sites": [["Rh", "4a", 0, 0, 0]], "relaxed_in": "PBE+D3", "starting_structure": "a measured one from the Crystallography Open Database"}, "values": {"bulk_modulus_in_GPa": 283, "shear_modulus_in_GPa": 169, "Young's_modulus_in_GPa": 422}, "notes_on_the_results": {"notes": ["Elastic constants in GPa (atoms relaxed under strains of about 2%): C₁₁ = 450, C₁₂ = 200, C₄₄ = 206.", "A polycrystal, by Hill's mean: bulk modulus 283 GPa, shear modulus 169 GPa, Young's modulus 422 GPa, Poisson's ratio 0.25."]}, "run_times": {"this_calculation": ["Our DFT code, PBE+D3 relaxation in a fixed cell for the elastic constants, 2 runs (1 atom, 30×30×30 k-mesh, 1 step): 7 to 14 s each on 4 vCPUs."]}}